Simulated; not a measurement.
{"formula": "YMnO3", "space_group": "P6_3/mmc", "property": "refractive index and optical absorption", "method": {"name": "r²SCAN+U by independent particles, moved to HSE06's gap, without excitons, local fields, phonons or spin–orbit coupling", "program": "dft", "known_error": "We have no test on magnets, and in our tests on 54 other crystals with direct gaps over 1.2 eV, it missed the refractive index measured below the gap by 3% on average."}, "notes": ["In a magnet one shift for all transitions is crude, and those within an ion's own shell, which colour many such crystals, are missing. Its magnetic order, with its orbitals, has less symmetry than the given structure, and so adds to any difference between polarisations. Domains, or warmth, would average that part out.", "The onsets share the error of HSE06's gap. In our tests on 44 magnetic insulators of 3d metals, HSE06 missed the measured gap, mostly an edge of absorption, by 0.7 eV on average, and was usually too wide.", "The remaining notes are on the crystal's structure and ground state.", "A real form can lie above another if it is made at high pressure or temperature. DFT can also misrank two forms, as r²SCAN puts rutile above anatase, and hcp Co above bcc.", "In our tests on oxides, the gap in r²SCAN with a U missed measured ones by 0.5 eV on average, and was about as often too wide as too narrow.", "r²SCAN+U can choose the wrong magnetic order, or give one to a crystal that really has none."], "caution": "Some of these results are doubtful; see the notes after them.", "values": {"refractive_index_at_long_wavelengths": 2.1, "electronic_permittivity": 4.41, "refractive_index_at_589_nm": 2.25, "refractive_index_at_589_nm_by_polarisation": {"across c": 2.29, "along c": 2.18}, "birefringence_at_long_wavelengths": 0.123, "birefringence_at_589_nm": 0.341, "abbe_number": null, "onset_of_direct_absorption_at_1_per_μm_eV": 2.57, "onset_above_band_gap_eV": 0.22, "onset_of_direct_absorption_at_10_per_μm_eV": 2.61, "direct_absorption_at_589_nm_per_μm": 0, "efficiency_of_an_ideal_solar_cell_0.5_μm_thick_by_direct_absorption_percent": 10.1}, "measured": ["Measured on YMnO3 (hexagonal, P63cm): refractive index 4 (far infrared, 15 to 50 cm-1, far-infrared transmission)."], "structure": {"cell": {"a": 3.582, "c": 11.252}, "sites": [["Y", "2a", 0, 0, 0], ["Mn", "2c", "1/3", "2/3", 0.25], ["O", "2b", 0, 0, 0.25], ["O", "4f", "1/3", "2/3", 0.0846]], "relaxed_in": "r²SCAN+U (U = 1.7 eV on Mn)", "starting_structure": "a calculated one from the Materials Project"}, "ground_state": {"method": "r²SCAN+U", "program": "dft", "energy_above_hull_meV_per_atom": 22, "magnetic_order": "antiferromagnetic"}, "notes_on_the_results": {"notes": ["Every transition is moved up by 1.23 eV, which makes the least direct gap 2.57 eV, as in HSE06. The band gap in HSE06 is 2.35 eV, and without phonons nothing is absorbed between the two.", "The transition across r²SCAN+U's least direct gap is forbidden or nearly so: its Kane energy 2|p|²/m is under 0.01 eV. The first transition at that point whose mean Kane energy is 1 eV or more lies 0.03 eV higher. But absorption is strong just above that gap, so the transition across the least direct gap doesn't describe the edge.", "Some polarisation reaches 1 per μm at 2.57 eV, and at 3.51 eV all of them do, a spread of 0.94 eV. By axis, it is first reached at 2.57 eV across c and 3.51 eV along c.", "Up to 10 eV, the mean ε₂, smoothed, has peaks of 2.8 at 2.8 eV, 1.6 at 4.6 eV, 4.9 at 6.4 eV and 4.4 at 8.8 eV.", "The mean index rises by 0.4578 from 656 to 486 nm, for an Abbe number of 2.7, which doesn't count, since the crystal absorbs at or near those wavelengths.", "Sunlight (AM1.5G) offers 8.2 mA/cm² above the band gap of 2.35 eV, of which a film 500 nm thick on a mirror, with no reflection at its front, absorbs 5.4 by direct transitions. With only the radiative loss of a perfect absorber with that gap, a film's efficiency would be 10.1%.", "The order of its spins splits polarisations that the given structure makes alike, so the spread of the onsets is unsure, and the birefringence may owe something to that order.", "The remaining notes are on the crystal's structure and ground state.", "The crystal lies 22 meV per atom above another structure of this formula, a measured one (COD 2011820) in space group P6_3cm.", "In its magnetic order, a distortion strains the crystal by up to 0.3%, which is averaged out in the structure that is given."]}, "run_times": {"this_property": ["HSE06 single point with band energies (20 atoms, 30 k-points, bands at 1 k-point, spin-polarised): 42 s on 16 vCPUs (AMD EPYC).", "r²SCAN+U single point with independent-particle optics, 2 runs (20 atoms, 490 k-points, spin-polarised): 56 s (1 k-point for the optics, 66 empty bands) and 28 min (96 empty bands) on 16 vCPUs (AMD EPYC).", "Together these used 7.8 vCPU-hours."]}}